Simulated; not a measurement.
{"formula": "CaAl12Si4O27", "space_group": "P-3", "property": "surface energy and band edges", "of": {"face": "(1 1 -2 2)", "termination": "O (out of 3 O), with half a plane of O at 0.27 Å, 2 O (out of 3 O) at 0.52 Å and O at 0.69 Å beneath it as cut"}, "method": {"name": "r²SCAN on a slab, with HSE06 for the band edges that are marked so", "program": "dft", "known_error": "In our tests on ten faces, ionisation energies were on average 0.4 eV off in HSE06 and 0.8 in r²SCAN, and up to 1.1 and 1.7 too low (MgO), and seven faces' affinities 0.3 and 0.4 eV off on average, and up to 0.9 and 1.2; the surface energy is untested."}, "notes": ["The band edges are the crystal's own, and leave out the face's states in the gap.", "The cut isn't flat, but goes round some atoms.", "The cut breaks 15.6 Al–O (1.83 to 2.12 Å), 4.3 Ca–O (2.56 to 2.91 Å) and 1.4 Si–O (1.72 Å) bonds per nm², for the two new faces together.", "The slab is bare and stoichiometric. A learned potential (PET-OMat) chose its cut and starting positions, from which r²SCAN relaxed it, with its middle held. A reconstruction may have been missed.", "The remaining notes are on the crystal's structure and ground state.", "The measured crystal that matches it was made under high pressure, and may be only metastable at normal pressure.", "The gap in r²SCAN is typically 20 to 30% too narrow, by our tests."], "caution": "Some of these results are doubtful; see the notes after them.", "values": {"surface_energy_J_per_m2": 1.6, "ionisation_energy_eV": 8.11, "electron_affinity_eV": 1.67, "ionisation_energy_hse06_eV": 8.94, "electron_affinity_hse06_eV": 1.43, "gap_at_face_eV": 4.05, "filled_surface_states_above_valence_top_eV": 1.26, "empty_surface_states_below_conduction_bottom_eV": 1.14, "tensile_surface_stress_averaged_over_directions_N_per_m": 1.8, "outer_atoms_move_out_from_slab_middle_A": {"O": -0.03}}, "structure": {"cell": {"a": 7.232, "c": 8.61}, "sites": [["Ca", "1a", 0, 0, 0], ["Al", "6g", 0.0501, 0.2568, 0.3535], ["Al", "6g", 0.0859, 0.4532, 0.8652], ["Si", "2d", "1/3", "2/3", 0.1413], ["Si", "2d", "1/3", "2/3", 0.5535], ["O", "1b", 0, 0, 0.5], ["O", "2d", "1/3", "2/3", 0.7507], ["O", "6g", 0.045, 0.2252, 0.7587], ["O", "6g", 0.1039, 0.4918, 0.2383], ["O", "6g", 0.1551, 0.6984, 0.0008], ["O", "6g", 0.1648, 0.744, 0.5079]], "relaxed_in": "r²SCAN", "starting_structure": "a measured one from the Crystallography Open Database", "slab": {"atoms": 264, "thickness_A": 16.6, "surface_cell": {"a": 11.24, "b": 12.53, "gamma": 90.0}}}, "ground_state": {"method": "r²SCAN", "program": "dft", "energy_above_hull_meV_per_atom": 27, "magnetic_order": "none"}, "notes_on_the_results": {"notes": ["The face's states suggest that broken Si–O bonds are left dangling, and a face that rebonds can have a far lower energy and other band edges.", "The gap is wider than any in our tests, so the band edges may be off by more than in those."]}, "run_times": {"this_property": ["The learned potential PET-OMat, first guess at the structure, which DFT may not use (44 atoms): 14 s on 4 vCPUs (Intel Xeon).", "The learned potential PET-OMat, screening and relaxations of candidate slabs, 6 runs: from 14 s (at most 128 atoms) to 19 min (at most 200 atoms, 10 faces) on 16 vCPUs (AMD EPYC), summing to 33 min.", "r²SCAN relaxation in a fixed cell, 4 runs (cell with vacuum, 6 steps): from 33 s (88 atoms, 6 k-points) to 2.4 min (264 atoms, 4 k-points) on 16 vCPUs, summing to 5.4 min.", "r²SCAN single point, 16 runs: from 22 s (88 atoms, 4 k-points, cell with vacuum) to 7.5 min (176 atoms, 40 k-points, cell with vacuum) on 16 vCPUs (AMD EPYC), summing to 26 min.", "r²SCAN single point, 4 runs (44 atoms): from 12 s (3×3×3 k-mesh) to 28 s (36 k-points) on 4 vCPUs (AMD EPYC), summing to 84 s.", "r²SCAN single point with band energies, 2 runs (cell with vacuum): 73 s (132 atoms, 9 k-points, bands at 20 k-points) and 4.0 min (264 atoms, 4 k-points, bands at 14 k-points) on 16 vCPUs (AMD EPYC).", "r²SCAN single point with band energies (44 atoms, 18 k-points, bands at 1 k-point): 12 s on 4 vCPUs (AMD EPYC).", "HSE06 single point with band energies (44 atoms, 18 k-points, bands at 3 k-points): 24 s on 16 vCPUs (AMD EPYC).", "HSE06 single point, 2 runs (cell with vacuum): 72 s (88 atoms, 4 k-points) and 2.8 min (176 atoms, 2 k-points) on 16 vCPUs (AMD EPYC).", "Together these used 20 vCPU-hours.", "These runs were for 6 cuts of its faces together."]}}